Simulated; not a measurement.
{"formula": "P2Se", "space_group": "Pm", "property": "relaxed structure and formation energy", "method": {"name": "r²SCAN+rVV10", "program": "dft", "known_error": "On crystals of molecules or chains in our tests, it missed measured formation enthalpies by 0.07 eV per atom and volumes by 3% on average. Its competing phases and elements may have used any of our builds. Put on one zero, their energies agreed within 0.13 meV per atom in nine of ten, but about one magnetic run in fifty ended in another state."}, "notes": ["The hull is built from a list of measured and predicted phases of these elements, in the same method. Most of those were relaxed by a learned potential and then loosely by DFT, which in a few left the potential's cell as it was.", "A label such as P1 counts that element's sites, in the structure's order.", "Our list of phases has no other structure of this formula, so none was compared."], "caution": "Some of these results are doubtful; see the notes after them.", "structure": {"cell": {"a": 5.523, "b": 3.323, "c": 8.045, "beta": 98.39}, "sites": [["P", "1a", 0, 0, 0], ["P", "1a", 0.2822, 0, 0.8255], ["P", "1b", 0.1106, 0.5, 0.1788], ["P", "1b", 0.5217, 0.5, 0.207], ["Se", "1a", 0.579, 0, 0.4062], ["Se", "1b", 0.0982, 0.5, 0.6541]], "relaxed_in": "r²SCAN+rVV10", "before_relaxation": {"source": "a calculated one from the Alexandria database", "space_group": "Pm", "cell": {"a": 5.824, "b": 3.342, "c": 8.791, "beta": 100.18}, "sites": [["P", "1a", 0, 0, 0], ["P", "1a", 0.2697, 0, 0.8454], ["P", "1b", 0.1096, 0.5, 0.1669], ["P", "1b", 0.5035, 0.5, 0.205], ["Se", "1a", 0.5469, 0, 0.3901], ["Se", "1b", 0.0982, 0.5, 0.6813]]}}, "values": {"formation_energy_eV_per_atom": 0.014, "energy_above_hull_meV_per_atom": 69, "cohesive_energy_eV_per_atom": 3.25, "band_gap_eV": 0.87, "gap_is_direct": false, "least_direct_gap_eV": 1.32, "density_g_per_cm3": 3.2, "volume_Å3_per_atom": 24.35, "magnetic_order": "none", "dimensions_of_bonding": 1, "is_polar": true, "nearest_neighbours_Å": {"P–P": 2.22, "P–Se": 2.3}, "neighbours": {"P1": "3 P (2 at 2.22 and 1 at 2.24 Å)", "P2": "1 P at 2.24 Å and 2 Se at 2.30 Å", "P3": "3 P (2 at 2.22 and 1 at 2.25 Å)", "P4": "1 P at 2.25 Å and 2 Se at 2.30 Å", "Se1": "2 P at 2.30 Å (93° apart)", "Se2": "2 P at 2.30 Å (93° apart)"}, "lowest_mixture_of_other_formulas": [{"formula": "PSe", "space_group": "P2_1/c", "share_of_atoms": 0.667, "formation_energy_eV_per_atom": -0.082, "structure_is_from": "the Materials Project"}, {"formula": "P", "share_of_atoms": 0.333}], "energy_above_that_mixture_meV_per_atom": 69}, "notes_on_the_results": {"notes": ["DFT reaches this structure both by itself and after a learned potential has taken the relaxation's first steps. No distortion of lower symmetry was looked for, except any that an order of spins or orbitals brings, so the crystal may be unstable against one.", "The strongest bonds, judged by their lengths, form chains, and the shortest contact between those is P–P at 3.29 Å.", "The formation energy is relative to black P (measured enthalpies usually start from red P or else from white P, which lies higher) and trigonal Se.", "No moments survive from a start with parallel spins.", "The band gap is indirect, from a point near k = (0.29, 0, −0.38) to a point near k = (0, 0.37, 0). The least direct gap lies at the zone-boundary point k = (0.5, 0, −0.5). Here k is in the reciprocal axes of the conventional cell.", "At its size, the gap in r²SCAN+rVV10 is typically 20 to 40% too narrow, by our tests, and can be under half the real one."]}, "run_times": {"relaxation_and_ground_state": ["The learned potential PET-MAD, first guess at the structure, which DFT may not use (6 atoms): 16 s on 4 vCPUs (AMD EPYC).", "r²SCAN+rVV10 single point, 2 runs (6 atoms, 60 k-points, spin-polarised): 9 s each on 4 vCPUs (AMD EPYC).", "r²SCAN+rVV10 relaxation, 5 runs (6 atoms): from 11 s (60 k-points, 2 steps) to 17 s (60 k-points, 5 steps) on 4 vCPUs, summing to 72 s.", "r²SCAN+rVV10 relaxation, 2 runs (6 atoms): 5 s (140 k-points, 6 steps) and 8 s (252 k-points, 2 steps) on 16 vCPUs.", "r²SCAN+rVV10 single point with band energies (6 atoms, 150 k-points, bands at 245 k-points): 4 s on 16 vCPUs (AMD EPYC).", "r²SCAN+rVV10 single point with band energies, 2 runs (6 atoms, 150 k-points): 10 s (bands at 45 k-points) and 18 s (bands at 11 k-points) on 4 vCPUs.", "Together these used 13 vCPU-minutes."]}}